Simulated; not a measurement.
{"formula": "Sr2ZnAsP", "space_group": "P2_1/m", "property": "Bader charges", "method": {"name": "r²SCAN+rVV10, with Bader's analysis of the density", "program": "our DFT code", "known_error": "In our tests on over 100 crystals, our DFT code's and VASP's mean charges of an element differed by 0.01 e in the median, and by about 0.3 e at most, in perchlorates, where our DFT code's match a calculation with all the electrons."}, "notes": ["A Bader charge is not an oxidation state: in a salt it's usually smaller, and in an alloy it also counts how the atoms share the space.", "Our own script averages the atoms' charges, and gives any maximum of the density on a bond between two like atoms of a non-metal or metalloid to those atoms."], "caution": "The crystal's structure or ground state is in some doubt; see the notes after the results.", "values": {"mean_charges_e": {"Sr": 1.43, "Zn": 0.28, "As": -1.47, "P": -1.67}, "mean_basin_volumes_Å3": {"Sr": 20.7, "Zn": 19.6, "As": 41.5, "P": 34.4}}, "structure": {"cell": {"a": 7.399, "b": 4.218, "c": 9.173, "beta": 106.89}, "sites": [["Sr", "2e", 0.1834, 0.25, 0.4021], ["Sr", "2e", 0.2244, 0.25, 0.9583], ["Zn", "2e", 0.4978, 0.25, 0.7331], ["As", "2e", 0.6963, 0.25, 0.3055], ["P", "2e", 0.8152, 0.25, 0.8225]], "relaxed_in": "r²SCAN+rVV10", "starting_structure": "a calculated one from the Alexandria database"}, "ground_state": {"method": "r²SCAN+rVV10", "program": "our DFT code", "energy_above_hull_meV_per_atom": 64, "magnetic_order": "none"}, "notes_on_the_results": {"notes": ["The remaining notes are on the crystal's structure and ground state.", "Another structure of this formula, one from OQMD in space group Cmc2_1, lies 64 meV per atom below the crystal.", "At its size, the gap in r²SCAN+rVV10 is typically 20 to 40% too narrow, by our tests, and can be under half the real one."]}, "run_times": {"this_property": ["Our DFT code, r²SCAN+rVV10 single point with Bader charges (10 atoms, 144 k-points): 17 s on 16 vCPUs (Intel Xeon)."]}}